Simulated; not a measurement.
{"formula": "BaCuSeF", "space_group": "P4/nmm", "property": "relaxed structure and ground state", "method": {"name": "PBE", "program": "VASP 6.6.1", "in_general": "The crystal is relaxed with density functional theory in VASP, a plane-wave PAW code, using PBE, a GGA functional, with spin. DFT starts from a learned potential's guess (PET-MAD or PET-OMat) where that lies near the starting structure, and from the starting structure too where the guess goes far. A few collinear magnetic orders are tried wherever a moment survives, and the relaxation keeps the starting symmetry unless such an order lowers it. All this is at 0 K, for perfectly ordered crystals, without zero-point energy, spin–orbit coupling, a Hubbard U or long-range dispersion forces. VASP gives the energies, forces and stresses, and our own optimiser moves the atoms and the cell, with the stress corrected for the finite cutoff."}, "values": {"volume_Å3_per_atom": 20.86, "density_g_per_cm3": 5.95, "formation_energy_eV_per_atom": -2.033, "band_gap_eV": 1.42, "least_direct_gap_eV": 1.42, "magnetic_order": "none"}, "structure": {"origin_choice": 2, "cell": {"a": 4.254, "c": 9.223}, "sites": [["Ba", "2c", 0.25, 0.25, 0.3287], ["Cu", "2a", 0.75, 0.25, 0], ["Se", "2c", 0.25, 0.25, 0.8475], ["F", "2b", 0.75, 0.25, 0.5]], "relaxed_in": "PBE", "starting_structure": "a calculated one from the Materials Project", "before_relaxation": {"space_group": "P4/nmm", "origin_choice": 2, "cell": {"a": 4.264, "c": 9.247}, "sites": [["Ba", "2c", 0.25, 0.25, 0.3276], ["Cu", "2a", 0.75, 0.25, 0], ["Se", "2c", 0.25, 0.25, 0.8488], ["F", "2b", 0.75, 0.25, 0.5]]}}, "notes_on_the_results": {"notes": ["Relaxed BaCuSeF: space group P4/nmm, 8 atoms in the primitive cell, 20.86 Å³ per atom, 5.95 g/cm³", "Neighbours: Ba has 4 F at 2.65 Å and 4 Se at 3.42 Å [BaF₄Se₄ square antiprism]. Cu has 4 Se at 2.55 Å and 4 Cu at 3.01 Å [CuSe₄ tetrahedron]. Se has 4 Cu at 2.55 Å and 4 Ba at 3.42 Å. F has 4 Ba at 2.65 Å. The shortest Ba–Cu distance is 3.70 Å.", "Formation energy: −2.033 eV per atom, from bcc Ba (space group Im-3m), fcc Cu (space group Fm-3m), trigonal Se (space group P3_121) and F₂ molecules.", "Magnetism: no moments survive from a start with parallel spins.", "Band gap (PBE): 1.42 eV, direct, at Γ."]}, "run_times": {"this_calculation": ["VASP, PBE single point, 2 runs (8 atoms): 38 s (32 k-points, spin-polarised, light settings) and 42 s (128 k-points) on 16 vCPUs (AMD EPYC).", "The learned potential PET-OMat, finite-difference Hessian to precondition DFT's relaxation (8 atoms): 9 s on 4 vCPUs (AMD EPYC).", "VASP, PBE relaxation (8 atoms, 32 k-points, 3 steps): 60 s on 16 vCPUs (AMD EPYC).", "VASP, PBE single point with band energies (8 atoms, 64 k-points, bands at 61 k-points): 60 s on 16 vCPUs (AMD EPYC).", "Together these used 54 vCPU-minutes."]}}